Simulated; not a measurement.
{"formula": "Mn2FeSi", "space_group": "I4/mmm", "property": "relaxed structure and formation energy", "method": {"name": "r²SCAN", "program": "dft", "known_error": "On magnetic metals in our tests, it missed measured formation enthalpies by 0.08 eV per atom and volumes by 2% on average. Its competing phases and elements may have used any of our builds. Put on one zero, their energies agreed within 0.13 meV per atom in nine of ten, but about one magnetic run in fifty ended in another state."}, "notes": ["A learned potential took the relaxation's first steps, and DFT finished it. No distortion of lower symmetry was looked for, except any that an order of spins or orbitals brings, so the crystal may be unstable against one.", "The hull is built from a list of measured and predicted phases of these elements, in the same method. Most of those were relaxed by a learned potential and then loosely by DFT, which in a few left the potential's cell as it was.", "In our tests the cohesive energies of 22 transition metals missed by 0.4 eV per atom on average, and a compound carries its elements' errors in proportion.", "The states at the Fermi level are averaged over about 0.1 eV.", "A label such as Mn1 counts that element's sites, in the structure's order.", "The formation energy is relative to antiferromagnetic δ-Mn (lower in r²SCAN than its usual form), ferromagnetic bcc Fe and diamond Si.", "r²SCAN puts the magnetic metals Cr, Fe and Co too low in energy beside many of their compounds, so one that has been made can seem unstable, most of all where that element is among its competing phases. In our tests, the formation energies of CoSb, Co₂P, Zr₂Co, HfCo₂, FeGe, FeSi and Cr₃Si lay about 0.1 to 0.2 eV per atom above measured ones, but those of Pt's alloys with Cr or Fe (CrPt₃, FePt, FePt₃ and Fe₃Pt) lay about as far below.", "r²SCAN can give a metal moments that are too large, or that the real one lacks, and can choose the wrong order.", "r²SCAN's large moments on Mn made several metals' volumes over 5% too large in our tests."], "values": {"formation_energy_eV_per_atom": -0.227, "energy_above_hull_meV_per_atom": 47, "cohesive_energy_eV_per_atom": 4.18, "band_gap_eV": 0.0, "states_at_fermi_level_per_eV_per_atom": 0.43, "unenhanced_sommerfeld_coefficient_mJ_per_K2_per_mol_of_atoms": 1.01, "density_g_per_cm3": 6.63, "volume_Å3_per_atom": 12.13, "magnetic_order": "ferrimagnetic", "kind_of_order_is_decided_in_this_method": true, "net_moment_μB_per_formula_unit": 1.3, "dimensions_of_bonding": 3, "is_polar": false, "nearest_neighbours_Å": {"Fe–Si": 2.37, "Mn–Fe": 2.49, "Mn–Mn": 2.53}, "neighbours": {"Mn1": "8 Mn (4 at 2.53 and 4 at 2.90 Å), 4 Si at 2.67 Å and 2 Fe at 2.89 Å", "Mn2": "4 Fe at 2.49 Å, 5 Mn (4 at 2.53 and 1 at 2.95 Å) and 5 Si (1 at 2.59 and 4 at 2.91 Å)", "Fe": "4 Si at 2.37 Å, 6 Mn (4 at 2.49 and 2 at 2.89 Å) and 4 Fe at 2.90 Å", "Si": "4 Fe at 2.37 Å and 9 Mn (1 at 2.59, 4 at 2.67 and 4 at 2.91 Å)"}, "shortest_distances_of_other_pairs_Å": {"Si–Si": 3.41}, "lowest_mixture_of_other_formulas": [{"formula": "Mn3Si", "space_group": "I4/mmm", "share_of_atoms": 0.529, "formation_energy_eV_per_atom": -0.283, "structure_is_from": "our own calculations"}, {"formula": "MnFeSi", "space_group": "Pnma", "share_of_atoms": 0.309, "formation_energy_eV_per_atom": -0.352, "structure_is_by_analogy": true}, {"formula": "Fe10Si", "space_group": "C2/m", "share_of_atoms": 0.162, "formation_energy_eV_per_atom": -0.097, "structure_is_by_analogy": true}], "energy_above_that_mixture_meV_per_atom": 47}, "structure": {"cell": {"a": 4.1, "c": 11.547}, "sites": [["Mn", "4c", 0, 0.5, 0], ["Mn", "4e", 0, 0, 0.1279], ["Fe", "4d", 0, 0.5, 0.25], ["Si", "4e", 0, 0, 0.3523]], "relaxed_in": "r²SCAN", "before_relaxation": {"source": "a calculated one from the Alexandria database", "space_group": "I4/mmm", "cell": {"a": 3.954, "c": 11.373}, "sites": [["Mn", "4c", 0, 0.5, 0], ["Mn", "4e", 0, 0, 0.1251], ["Fe", "4d", 0, 0.5, 0.25], ["Si", "4e", 0, 0, 0.3691]]}}, "notes_on_the_results": {"notes": ["Another structure of this formula, one built by analogy in space group F-43m, lies 6 meV per atom above the crystal."]}, "run_times": {"relaxation_and_ground_state": ["The learned potential PET-OMat, first guess at the structure, which DFT may not use (8 atoms): 10 s on 4 vCPUs (AMD EPYC).", "r²SCAN single point, 2 runs (8 atoms, spin-polarised): 86 s (100 k-points) and 4.0 min (512 k-points, light settings) on 4 vCPUs (AMD EPYC).", "r²SCAN relaxation, 2 runs (spin-polarised): 25 s (8 atoms, 512 k-points, 13 steps) and 32 s (16 atoms, 200 k-points, 9 steps) on 16 vCPUs (AMD EPYC).", "r²SCAN single point, 20 runs (spin-polarised): from 8 s (8 atoms, 400 k-points, light settings) to 35 s (16 atoms, 256 k-points, light settings) on 4 vCPUs (AMD EPYC), summing to 6.4 min.", "r²SCAN single point, 9 runs (16 atoms, spin-polarised): from 12 s (256 k-points, light settings) to 27 s (480 k-points) on 16 vCPUs (AMD EPYC), summing to 2.4 min.", "r²SCAN single point with band energies (8 atoms, 864 k-points, bands at 187 k-points, spin-polarised): 14 s on 16 vCPUs (AMD EPYC).", "Together these used 1.8 vCPU-hours."]}}